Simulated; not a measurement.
{"formula": "Zr", "space_group": "P6_3/mmc", "property": "dilute substitutional solute", "of": {"solute": "Y"}, "method": {"name": "r²SCAN supercell, relaxed in a fixed cell and corrected for its strain", "program": "dft", "known_error": "In pure non-magnetic metals, plain r²SCAN missed 22 measured heats of solution by 0.13 eV on average and up to 0.5, 32 changes of volume by 0.6 Å³ and up to 3.8, with transition metals' the worst, and 18 bindings with a vacancy by 0.07 eV and up to 0.2, and all three heats at saturation were 0.3 to 0.7 eV too high."}, "notes": ["One atom of Y took the place of one of Zr in a supercell of 48 atoms that repeats every 10.3 Å, and the atoms were relaxed in the fixed cell.", "No site between the atoms was calculated. Each relaxation kept its starting symmetry, so a lower form with less would have been missed. Zero-point motion and the entropy of vibrations are left out."], "values": {"replaces": "Zr", "heat_of_solution_from_its_element_eV": 0.3, "heat_of_solution_at_saturation_eV": 0.3, "change_of_volume_Å3_per_solute_atom": 6.5, "strongest_binding_with_a_neighbouring_vacancy_eV": 0.13}, "structure": {"cell": {"a": 3.246, "c": 5.153}, "sites": [["Zr", "2c", "1/3", "2/3", 0.25]], "relaxed_in": "r²SCAN", "starting_structure": "a measured one from the Crystallography Open Database"}, "ground_state": {"method": "r²SCAN", "program": "dft", "energy_above_hull_meV_per_atom": 12, "magnetic_order": "none"}, "notes_on_the_results": {"notes": ["Its heat of solution is 0.30 eV, counted from hcp Y (space group P6_3/mmc, ferromagnetic in r²SCAN, unlike the real metal; the moments lower it by about 40 meV per atom). None of the compounds of Y that were calculated would form first, so the heat at saturation is the same. The higher that is, the less dissolves.", "Relaxing moves the nearest atoms: 12 Zr by 0.05 Å outwards on average. By the cell's stress and the host's bulk modulus, each atom of Y would swell the crystal by 6.5 Å³, or 28% of a mean atom's volume. No moment was put on the solute.", "Its binding energy with a vacancy of Zr at 3.19 Å is 0.13 eV, so they attract. There the Y moves 0.28 Å towards the empty site. With other neighbours it is 0.09 eV for Zr at 3.25 Å. Each is counted from the solute and the vacancy in cells of their own, with every cell corrected for its strain.", "The remaining notes are on the crystal's structure and ground state.", "r²SCAN puts another form of this element lower, and its energy above the hull is measured from that."]}, "run_times": {"this_property": ["Choice of a supercell: 3 s on 16 vCPUs (AMD EPYC).", "r²SCAN single point, 3 runs (2 atoms, 3,600 k-points): 5 to 8 s each on 4 vCPUs (AMD EPYC), summing to 20 s.", "r²SCAN single point, 8 runs: from 69 s (48 atoms, 3×3×3 k-mesh, spin-polarised) to 4.7 min (47 atoms, 3×3×3 k-mesh, spin-polarised) on 16 vCPUs (AMD EPYC), summing to 20 min.", "r²SCAN relaxation in a fixed cell, 8 runs (3×3×3 k-mesh): from 42 s (48 atoms, 4 steps) to 89 s (47 atoms, 5 steps) on 16 vCPUs (AMD EPYC), summing to 7.5 min.", "Together these used 7.4 vCPU-hours.", "Its runs, timed or not, include those on the perfect crystal, but not any shared ones behind its elements' energies and its competing phases."]}}